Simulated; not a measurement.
{"formula": "NdCr4Al8", "space_group": "I4/mmm", "property": "surface energy and work function", "of": {"face": "(1 0 1)", "terminations": ["Al, with Al at 0.35 Å and Cr2Al2 at 1.03 Å beneath it as cut", "NdCr2Al2, with Al at 1.23 Å beneath it as cut"]}, "method": {"name": "r²SCAN on a slab", "program": "our DFT code", "known_error": "In our r²SCAN tests on four faces of Fe and Ni, work functions were 0.25 to 1.0 eV too low, and Fe's mean surface energy matched measurement; other magnets' are untested."}, "notes": ["The slab was started in the crystal's magnetic order, and no other was tried at the face.", "The surface stress is rough: in our test on one face of a metal, it went from 0.8 to 1.9 N/m with the mesh and the thickness.", "The moments are sizes, for each element's outermost atoms, however deep those lie. Each is within a sphere whose radius is about 0.4 of its atom's shortest bond, so a change in that bond at the face changes the value by that alone.", "The cut breaks 21.0 Al–Al (2.83 to 3.24 Å), 16.8 Cr–Al (2.63 to 2.77 Å), 10.5 Nd–Al (3.19 to 3.33 Å), 4.2 Cr–Cr (2.61 Å) and 4.2 Nd–Cr (3.47 Å) bonds per nm², for the two new faces together.", "The slab's two sides differ, so its energy and stress are their means, and any pair of numbers is in the order of the terminations.", "The slab is bare and stoichiometric. A learned potential (PET-OMat) chose its cut and starting positions, from which r²SCAN relaxed it, with its middle held. A reconstruction may have been missed, and no other thickness was tried.", "The remaining notes are on the crystal's structure and ground state.", "Nd is calculated as trivalent, with its 4f electrons held in the core, so their moment and levels are left out. Its PAW file is pslibrary's, regenerated with an added f projector that was set by agreement with VASP.", "r²SCAN puts the magnetic metals Cr, Fe and Co too low in energy beside many of their compounds, so one that has been made can seem unstable, most of all where that element is among its competing phases.", "r²SCAN can give a metal moments that are too large, or that the real one lacks, and can choose the wrong order."], "values": {"mean_surface_energy_J_per_m2": 1.59, "work_function_eV": [4.4, 3.75], "mean_tensile_surface_stress_averaged_over_directions_N_per_m": 0.5, "outer_atoms_move_out_from_slab_middle_A": [{"Al": -0.16}, {"Cr": 0.01, "Al": -0.1, "Nd": -0.03}], "moment_within_spheres_of_topmost_atoms_μB": [{"Cr": 3.19}, {"Cr": 3.57}], "their_moment_within_spheres_in_the_crystal_μB": [{"Cr": 2.97}, {"Cr": 2.97}]}, "structure": {"cell": {"a": 9.092, "c": 5.212}, "sites": [["Nd", "2a", 0, 0, 0], ["Cr", "8f", 0.25, 0.25, 0.25], ["Al", "8i", 0.3505, 0, 0], ["Al", "8j", 0.2724, 0.5, 0]], "relaxed_in": "r²SCAN", "starting_structure": "a calculated one from the Materials Project", "slab": {"atoms": 78, "thickness_A": 13.6, "surface_cell": {"a": 9.09, "b": 10.48, "gamma": 90.0}}}, "ground_state": {"method": "r²SCAN", "program": "our DFT code", "energy_above_hull_meV_per_atom": 4, "magnetic_order_without_4f_moments": "antiferromagnetic"}, "notes_on_the_results": {"notes": ["Another cut of this face gives 1.58 J/m², as the mean of its two sides."]}, "run_times": {"this_property": ["The learned potential PET-OMat, first guess at the structure, which DFT may not use (26 atoms): 8 s on 4 vCPUs (AMD EPYC).", "The learned potential PET-OMat, screening and relaxations of candidate slabs, 4 runs: from 46 s (at most 96 atoms, 1 face) to 3.5 min (at most 200 atoms, 6 faces) on 16 vCPUs (AMD EPYC), summing to 7.9 min.", "Our DFT code, r²SCAN relaxation in a fixed cell, 6 runs (spin-polarised, cell with vacuum): from 53 s (52 atoms, 21 k-points, 4 steps) to 4.7 min (78 atoms, 16 k-points, 6 steps) on 16 vCPUs (AMD EPYC), summing to 15 min.", "Our DFT code, r²SCAN single point, 9 runs (spin-polarised): from 68 s (26 atoms, 528 k-points) to 7.3 min (78 atoms, 36 k-points, cell with vacuum) on 16 vCPUs, summing to 25 min.", "Together these used 13 vCPU-hours.", "These runs were for 6 cuts of its faces together."]}}